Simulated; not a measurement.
{"formula": "SrPt6B2", "space_group": "P6/mmm", "property": "electric field gradients and quadrupole couplings", "method": {"name": "r²SCAN", "program": "dft", "known_error": "These runs use's own PAW data, which differ from the ground state's."}, "notes": ["The gradients are for atoms at rest. Vzz is the tensor's principal value of largest size. A coupling is the size of eQVzz/h, for the isotope's tabulated quadrupole moment Q (Stone, IAEA, INDC(NDS)-0833, 2021).", "Spin–orbit coupling is left out, which can move the gradients at and beside Pt. In our tests it moved some heavy elements' by next to nothing, and Bi's in Bi₂Se₃ by over half.", "We haven't compared a gradient at Pt with measurement, so the known error doesn't cover it."], "caution": "Some of these results are doubtful; see the notes after them.", "values": {"sites": {"Sr": {"Vzz_1e21_V_per_m2": 8.38, "asymmetry": 0.0, "isotope": "87Sr", "quadrupole_coupling_size_MHz": 61.8, "highest_NQR_line_MHz": 10.3}, "Pt": {"Vzz_1e21_V_per_m2": 17.6, "asymmetry": 0.19, "Vzz_axis": "at right angles to c"}, "B": {"Vzz_1e21_V_per_m2": -0.16, "asymmetry": 0.0, "isotope": "11B", "quadrupole_coupling_size_MHz": 0.157, "highest_NQR_line_MHz": 0.078}}}, "structure": {"cell": {"a": 5.64, "c": 5.482}, "sites": [["Sr", "1a", 0, 0, 0], ["Pt", "6i", 0.5, 0, 0.2465], ["B", "2d", "1/3", "2/3", 0.5]], "relaxed_in": "r²SCAN", "starting_structure": "a guess, made by putting other elements into another crystal's structure, and relaxing or resizing it with learned potentials"}, "ground_state": {"method": "r²SCAN", "program": "dft", "energy_above_hull_meV_per_atom": 0, "magnetic_order": "none"}, "notes_on_the_results": {"notes": ["By Löwdin's projections in the DFT code, Pt's d orbitals hold 8.91 electrons, and dxy + dx²−y² − (dxz + dyz)/2 − dz² is −0.29, with z along the axis of Vzz. These counts move charge from anions to cations, so they compare only between sites with like neighbours, and to about 0.03 electron. A positive imbalance makes Vzz more positive, but uneven p orbitals, which aren't counted, often outweigh it.", "The gradient at Pt is what is left of large parts that cancel.", "At Sr and B, a coarser mesh of k-points may change the gradient by up to a quarter, or by 0.04 × 10²¹ V/m² where it is small."]}, "run_times": {"this_property": ["r²SCAN single point with electric field gradients (9 atoms, 15×15×15 k-mesh): 81 s on 4 vCPUs (Intel Xeon).", "r²SCAN single point with electric field gradients on a coarser k-mesh as a check (9 atoms, 1,452 k-points): 20 s on 4 vCPUs (Intel Xeon).", "r²SCAN single point (9 atoms, 9×9×9 k-mesh): 16 s on 4 vCPUs (AMD EPYC).", "Together these used 7.8 vCPU-minutes."]}}